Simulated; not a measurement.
{"formula": "BaTiO3", "space_group": "P4mm", "property": "relaxed structure and ground state", "method": {"name": "r²SCAN", "program": "VASP 6.6.1", "in_general": "The crystal is relaxed with density functional theory in VASP, a plane-wave PAW code, using r²SCAN, a meta-GGA functional, with spin. DFT starts from a learned potential's guess (PET-MAD or PET-OMat) where that lies near the starting structure, and from the starting structure too where the guess goes far. A few collinear magnetic orders are tried wherever a moment survives, and the relaxation keeps the starting symmetry unless such an order lowers it. All this is at 0 K, for perfectly ordered crystals, without zero-point energy, spin–orbit coupling, a Hubbard U or long-range dispersion forces. VASP gives the energies, forces and stresses, and our own optimiser moves the atoms and the cell, with the stress corrected for the finite cutoff."}, "values": {"volume_Å3_per_atom": 12.98, "density_g_per_cm3": 5.97, "formation_energy_eV_per_atom": -3.418, "cohesive_energy_eV_per_atom": 6.44, "band_gap_eV": 2.22, "least_direct_gap_eV": 2.7, "magnetic_order": "none"}, "structure": {"cell": {"a": 3.972, "c": 4.114}, "sites": [["Ba", "1a", 0, 0, 0], ["Ti", "1b", 0.5, 0.5, 0.4817], ["O", "1b", 0.5, 0.5, 0.0396], ["O", "2c", 0.5, 0, 0.5224]], "relaxed_in": "r²SCAN", "starting_structure": "a measured one from the Crystallography Open Database", "before_relaxation": {"space_group": "P4mm", "cell": {"a": 3.99, "c": 4.023}, "sites": [["Ba", "1a", 0, 0, 0], ["Ti", "1b", 0.5, 0.5, 0.478], ["O", "1b", 0.5, 0.5, 0.021], ["O", "2c", 0.5, 0, 0.512]]}}, "measured": ["Measured at 298 K: a = 3.990 Å and c = 4.023 Å (Aimi et al., Journal of the Ceramic Society of Japan, 2020; COD 1559964). The relaxed volume is 1.3% larger. In the measured cell, the relaxed fractional coordinates put every atom within 0.04 Å of its measured place."], "notes_on_the_results": {"notes": ["Relaxed BaTiO₃: space group P4mm, 5 atoms in the primitive cell, 12.98 Å³ per atom, 5.97 g/cm³", "Neighbours: Ba has 12 O (4 at 2.79, 4 at 2.81 and 4 at 2.93 Å) [BaO₁₂ cuboctahedron]. Ti has 6 O (1 at 1.82, 4 at 1.99 and 1 at 2.29 Å) [TiO₆ octahedron, uneven bonds, angles 85 to 95°]. O1 has 2 Ti at 1.82 and 2.29 Å (180° apart) and 4 Ba at 2.81 Å. O2 has 2 Ti at 1.99 Å (170° apart) and 4 Ba (2 at 2.79 and 2 at 2.93 Å). The shortest Ba–Ti distance is 3.44 Å, Ba–Ba 3.97 Å and Ti–Ti 3.97 Å.", "Formation energy: −3.418 eV per atom, from bcc Ba (space group Im-3m), ω-Ti (space group P6/mmm, lower in r²SCAN than its usual form) and O₂ molecules.", "Magnetism: no moments survive from a start with parallel spins.", "Band gap (r²SCAN): 2.22 eV, indirect, from A to Γ. The least direct gap is 2.70 eV, at Γ."]}, "run_times": {"this_calculation": ["VASP, r²SCAN single point, 2 runs (5 atoms): 41 s (288 k-points) and 48 s (5×5×5 k-mesh, spin-polarised, light settings) on 4 vCPUs (AMD EPYC).", "The learned potential PET-OMat, finite-difference Hessian to precondition DFT's relaxation (5 atoms): 9 s on 4 vCPUs (AMD EPYC).", "VASP, r²SCAN relaxation (5 atoms, 5×5×5 k-mesh, 2 steps): 55 s on 4 vCPUs (AMD EPYC).", "VASP, r²SCAN single point with band energies (5 atoms, 128 k-points, bands at 96 k-points): 62 s on 4 vCPUs (AMD EPYC).", "Together these used 14 vCPU-minutes."]}}